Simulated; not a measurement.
{"formula": "W2N3", "space_group": "Cm", "property": "orbital make-up of the electronic states", "method": {"name": "r²SCAN, with Löwdin's projections of the states", "program": "our DFT code", "known_error": "In our tests on 61 crystals, our DFT code and VASP agreed within 0.05 eV on a centre and 1 point on a share nine times in ten, but another choice of orbitals often changes a share by 10 to 60% of itself, and typically moves a centre by 0.1 eV, or by 0.3 for an early metal's d and 0.7 for a metal's p."}, "notes": ["Our DFT code projects the states on free atoms' orbitals, made orthogonal by Löwdin's method, and our own script averages over energy, so counts and shares are approximate.", "A shell's centre is the mean energy of the middle 80% of its filled states, over all its element's atoms, and its marks are the means around their 10% and 90% points. Its count includes its share of the bonds, so a formally empty shell has one too.", "What a shell has below the lowest energy that is counted, as in the 2s bands of N, O and F, is left out, so its count can be short.", "Energies are from the Fermi level, and states are counted down to −12 eV. A shell may have gaps between its marks, so its centre is a mean and needn't be a level. Weight in a distant band can pull a mark far out, and the centre too.", "Densities of states are of both spins, and are converged to about 5%, except beside narrow peaks and in dips. Those at the Fermi level are averaged over about 0.1 eV, so beside a steep edge they take in its tail.", "The rest of the states lies in shells that aren't named, such as most elements' outer s, or in no orbital, as between the atoms. Most metals' empty p shells aren't projected on, so their neighbours' counts and shares take in part of that weight.", "These states are calculated without spin–orbit coupling, which would split W 5d."], "caution": "The crystal's structure or ground state is in some doubt; see the notes after the results.", "values": {"filled_shells": {"W 5d": {"electrons_per_atom": 3.8, "centre_eV": -4.98, "lower_mark_eV": -8.0, "upper_mark_eV": -1.7}, "N 2p": {"electrons_per_atom": 4.0, "centre_eV": -5.15, "lower_mark_eV": -7.9, "upper_mark_eV": -2.5}}, "states_at_the_fermi_level_per_eV_per_atom": 0.024, "mean_states_per_eV_per_atom_in_ranges_from_the_fermi_level": {"−1.5 to 0 eV": 0.092, "−0.3 to 0 eV": 0.016, "0 to 0.3 eV": 0.044, "0 to 1.5 eV": 0.31}, "shares_at_the_fermi_level_percent": {"W 5d": 65, "N 2p": 29, "the rest": 6}, "states_at_the_fermi_level_per_eV_per_atom_of_its_element": {"W 5d": 0.039, "N 2p": 0.012}}, "structure": {"cell": {"a": 4.991, "b": 8.591, "c": 5.342, "beta": 108.34}, "sites": [["W", "2a", 0, 0, 0], ["W", "2a", 0.1854, 0, 0.5372], ["W", "4b", 0.015, 0.3315, 0.0245], ["N", "2a", 0.5833, 0, 0.7657], ["N", "2a", 0.7736, 0, 0.268], ["N", "4b", 0.0989, 0.1665, 0.763], ["N", "4b", 0.2547, 0.1581, 0.2658]], "relaxed_in": "r²SCAN", "starting_structure": "a calculated one from the Materials Project"}, "ground_state": {"method": "r²SCAN", "program": "our DFT code", "energy_above_hull_meV_per_atom": 0, "magnetic_order": "none"}, "notes_on_the_results": {"notes": ["Within 1.5 eV of the Fermi level the density of states, per eV and atom and averaged over about 0.1 eV, is highest (0.64) at +0.75 eV. It stays above half of that from +0.38 to +0.97 eV. Within 1.5 eV of the Fermi level it is lowest (0.015) at −0.15 eV.", "The remaining notes are on the crystal's structure and ground state.", "The ground state's bands, in r²SCAN, touch or overlap only slightly, and that functional can close a real gap."]}, "run_times": {"this_property": ["Our DFT code, r²SCAN single point with density of states (10 atoms, 567 k-points, 3,328-point k-mesh for the density of states): 48 s on 16 vCPUs (AMD EPYC)."]}}